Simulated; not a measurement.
{"material": "Tl(0001) on Al-ended Nb₂AlC(0001) (211 MAX structure)", "family": "metal films on conducting carbides and nitrides", "design": {"metal": "Tl(0001)", "substrate": "Nb2AlC(0001):Al"}, "interface": "Tl(0001) on Al-ended Nb₂AlC(0001) (211 MAX structure)", "metal_structure": "hcp", "model": "A clean film on a clean face, at 0 K. It is strained to a common cell with at least six of its atoms to a layer, and never to a smaller one or a multiple of that, even where the two lattices match, so it usually meets the face at many different sites. The work of adhesion is the work to part them, or twice the metal's surface energy if that is less. The contact angle follows from it by the Young–Dupré equation.", "method": "r²SCAN+rVV10 with PAW at 450 eV, in the DFT code. The learned potential PET-MAD searched for the face's reconstruction and the film's placing, and DFT relaxed the lowest that it found, with the ceramic's lower half held and the film's outer layers rigid. There is no dipole correction. Each material's crystal and surface energy, and an insulator's band edges, were calculated once beforehand, and aren't among this design's timed runs.", "check_against_measurements": {"summary": "The work of adhesion was compared with published wetting, mostly read at second hand (Samsonov 1980, Xiao 1996, Nicholas 1998, Frage 2002, and others). Nearly all is of liquid drops, whose works were divided by 0.78, the median ratio of the liquids' measured tensions to the calculated surface energies. Only six pairs on these crystals were scored, too few for a verdict. Changes between Ag, Cu, Co and Ni on TiN were 0.89 J/m² off, against 1.68 for predicting none. The one change of substrate was 2.7 J/m² off, against a single doubtful angle for Co on ZrN, so the least change is supported only for a change of metal. On TiN and TiC, Ag, Cu, Co and Sn came out 0.5 to 1.2 J/m² too high. Pairs that reacted in the laboratory or were disputed were left out, though some are allowed here, such as Co on TiC. The angle was not scored, and the height is unchecked. Those six are all on the rock salt structure. Two that were found later, Cu on Mo₂C and Ag on Ti₂SnC, were missed by 0.1 and 0.2 J/m². The second was calculated to wet fully, so its value is just twice silver's surface energy. The other structures are unchecked, as are films of Sb, Bi and compounds.", "properties": {"work of adhesion": {"bar": "missed, with an error in a change of 1.30 J/m² where at most 0.45 was allowed, on 4 independent changes where 8 were needed", "least_change_taken_as_resolved": "1.5 J/m²"}}}, "warnings": ["This face's ending names its highest atoms, or an ionic crystal's highest cation, which needn't make up its whole outer plane."], "work_of_adhesion_J_per_m2": 0.94, "work_to_part_J_per_m2": 1.43, "work_to_part_before_sides_relax_J_per_m2": 1.5, "work_to_part_by_PET_MAD_J_per_m2": 1.07, "given_back_as_sides_relax_J_per_m2": {"film": 0.06, "ceramic": 0.0}, "contact_angle_degrees": 0, "metal_surface_energy_J_per_m2": 0.47, "ceramic_surface_energy_mean_of_both_faces_J_per_m2": 2.66, "first_layer_above_highest_ceramic_atom_angstrom": 2.56, "first_layer_to_nearest_ceramic_atom": {"Tl–Nb": {"least_angstrom": 4.73, "mean_angstrom": 4.95, "film_atoms": 7, "film_atoms_near_the_least": 6, "near_means_within_angstrom": 0.35}, "Tl–C": {"least_angstrom": 6.05, "mean_angstrom": 6.17, "film_atoms": 7, "film_atoms_near_the_least": 6, "near_means_within_angstrom": 0.35}, "Tl–Al": {"least_angstrom": 2.81, "mean_angstrom": 2.89, "film_atoms": 7, "film_atoms_near_the_least": 7, "near_means_within_angstrom": 0.35}}, "in_the_top_angstrom_of_a_cell_of_the_bare_face": "1 Al", "area_angstrom2": 74.9, "film_principal_strains": [0.0071, 0.0071], "angle_as_laid_between_film_shortest_in_plane_bond_and_face_shortest_repeat_degrees": 19.1, "k_mesh": [3, 3, 1], "crystals": ["Nb₂AlC is indexed in P63/mmc, with a = 3.099 Å, c = 13.924 Å, as DFT relaxed it. It started from the Materials Project's entry mp-996162, which PET-MAD relaxed first."], "structure_relaxed_by_PET_MAD": {"cell_angstrom": [[9.297, 0.0, 0.0], [-4.648, 8.051, 0.0], [0.0, 0.0, 33.657]], "elements": ["Nb", "Nb", "Nb", "Nb", "Nb", "Nb", "Nb", "Nb", "Nb", "C", "C", "C", "C", "C", "C", "C", "C", "C", "Nb", "Nb", "Nb", "Nb", "Nb", "Nb", "Nb", "Nb", "Nb", "Al", "Al", "Al", "Al", "Al", "Al", "Al", "Al", "Al", "Nb", "Nb", "Nb", "Nb", "Nb", "Nb", "Nb", "Nb", "Nb", "C", "C", "C", "C", "C", "C", "C", "C", "C", "Nb", "Nb", "Nb", "Nb", "Nb", "Nb", "Nb", "Nb", "Nb", "Al", "Al", "Al", "Al", "Al", "Al", "Al", "Al", "Al", "Tl", "Tl", "Tl", "Tl", "Tl", "Tl", "Tl", "Tl", "Tl", "Tl", "Tl", "Tl", "Tl", "Tl", "Tl", "Tl", "Tl", "Tl", "Tl", "Tl", "Tl", "Tl", "Tl", "Tl", "Tl", "Tl", "Tl", "Tl"], "positions_angstrom": [[0.001, 1.791, 5.5], [-1.548, 4.475, 5.5], [-3.098, 7.158, 5.5], [3.1, 1.791, 5.5], [1.551, 4.475, 5.5], [0.001, 7.158, 5.5], [6.199, 1.791, 5.5], [4.65, 4.475, 5.5], [3.1, 7.158, 5.5], [0.001, 0.002, 6.677], [-1.548, 2.686, 6.677], [-3.098, 5.369, 6.677], [3.1, 0.002, 6.677], [1.55, 2.686, 6.677], [0.001, 5.369, 6.677], [6.199, 0.002, 6.677], [4.649, 2.686, 6.677], [3.1, 5.369, 6.677], [1.55, 0.896, 7.939], [0.0, 3.58, 7.939], [-1.549, 6.264, 7.939], [4.649, 0.896, 7.939], [3.099, 3.58, 7.939], [1.55, 6.264, 7.939], [7.748, 0.896, 7.939], [6.198, 3.58, 7.939], [4.649, 6.264, 7.939], [0.0, 1.789, 10.19], [-1.55, 4.473, 10.19], [-3.099, 7.157, 10.19], [3.099, 1.789, 10.19], [1.55, 4.473, 10.19], [0.0, 7.157, 10.19], [6.198, 1.789, 10.19], [4.648, 4.473, 10.19], [3.099, 7.157, 10.19], [1.55, 0.898, 12.44], [-0.0, 3.58, 12.442], [-1.549, 6.262, 12.441], [4.648, 0.896, 12.439], [3.097, 3.58, 12.44], [1.546, 6.263, 12.441], [7.747, 0.897, 12.44], [6.199, 3.578, 12.44], [4.648, 6.263, 12.439], [-4.647, 8.055, 13.688], [-1.547, 2.684, 13.693], [-3.098, 5.365, 13.688], [-1.548, 8.052, 13.688], [1.55, 2.688, 13.692], [-0.003, 5.368, 13.694], [1.547, 8.054, 13.688], [4.648, 2.684, 13.687], [3.095, 5.369, 13.688], [0.006, 1.79, 14.932], [-1.55, 4.471, 14.933], [-3.096, 7.153, 14.924], [3.102, 1.789, 14.93], [1.549, 4.476, 14.933], [0.002, 7.159, 14.932], [6.199, 1.791, 14.931], [4.645, 4.473, 14.925], [3.102, 7.161, 14.924], [1.613, 0.84, 17.117], [0.013, 3.57, 17.142], [-1.57, 6.249, 17.12], [4.656, 0.905, 17.135], [3.1, 3.588, 17.121], [1.565, 6.339, 17.122], [7.774, 0.897, 17.114], [6.129, 3.555, 17.125], [4.633, 6.259, 17.09], [10.895, 4.953, 19.688], [8.154, 7.534, 19.714], [8.923, 10.848, 19.714], [4.884, 6.288, 19.912], [11.369, 8.461, 19.757], [2.892, 12.152, 19.674], [5.308, 9.738, 19.713], [4.844, 11.655, 22.531], [6.855, 5.908, 22.593], [7.497, 9.359, 22.565], [12.809, 4.747, 22.603], [10.157, 7.048, 22.569], [10.824, 10.512, 22.567], [4.175, 8.217, 22.61], [10.815, 5.134, 25.399], [8.158, 7.434, 25.399], [8.822, 10.885, 25.399], [4.838, 6.284, 25.399], [11.479, 8.585, 25.399], [2.846, 12.035, 25.399], [5.502, 9.735, 25.399], [4.838, 11.652, 28.157], [6.83, 5.901, 28.157], [7.494, 9.351, 28.157], [12.807, 4.751, 28.157], [10.15, 7.051, 28.157], [10.815, 10.502, 28.157], [4.174, 8.201, 28.157]]}, "structure_relaxed_by_DFT": {"cell_angstrom": [[9.297, 0.0, 0.0], [-4.648, 8.051, 0.0], [0.0, 0.0, 33.657]], "elements": ["Nb", "Nb", "Nb", "Nb", "Nb", "Nb", "Nb", "Nb", "Nb", "C", "C", "C", "C", "C", "C", "C", "C", "C", "Nb", "Nb", "Nb", "Nb", "Nb", "Nb", "Nb", "Nb", "Nb", "Al", "Al", "Al", "Al", "Al", "Al", "Al", "Al", "Al", "Nb", "Nb", "Nb", "Nb", "Nb", "Nb", "Nb", "Nb", "Nb", "C", "C", "C", "C", "C", "C", "C", "C", "C", "Nb", "Nb", "Nb", "Nb", "Nb", "Nb", "Nb", "Nb", "Nb", "Al", "Al", "Al", "Al", "Al", "Al", "Al", "Al", "Al", "Tl", "Tl", "Tl", "Tl", "Tl", "Tl", "Tl", "Tl", "Tl", "Tl", "Tl", "Tl", "Tl", "Tl", "Tl", "Tl", "Tl", "Tl", "Tl", "Tl", "Tl", "Tl", "Tl", "Tl", "Tl", "Tl", "Tl", "Tl"], "positions_angstrom": [[0.001, 1.791, 5.5], [-1.548, 4.475, 5.5], [-3.098, 7.158, 5.5], [3.1, 1.791, 5.5], [1.551, 4.475, 5.5], [0.001, 7.158, 5.5], [6.199, 1.791, 5.5], [4.65, 4.475, 5.5], [3.1, 7.158, 5.5], [0.001, 0.002, 6.677], [-1.548, 2.686, 6.677], [-3.098, 5.369, 6.677], [3.1, 0.002, 6.677], [1.55, 2.686, 6.677], [0.001, 5.369, 6.677], [6.199, 0.002, 6.677], [4.649, 2.686, 6.677], [3.1, 5.369, 6.677], [1.55, 0.896, 7.939], [0.0, 3.58, 7.939], [-1.549, 6.264, 7.939], [4.649, 0.896, 7.939], [3.099, 3.58, 7.939], [1.55, 6.264, 7.939], [7.748, 0.896, 7.939], [6.198, 3.58, 7.939], [4.649, 6.264, 7.939], [0.0, 1.789, 10.19], [-1.55, 4.473, 10.19], [-3.099, 7.157, 10.19], [3.099, 1.789, 10.19], [1.55, 4.473, 10.19], [0.0, 7.157, 10.19], [6.198, 1.789, 10.19], [4.648, 4.473, 10.19], [3.099, 7.157, 10.19], [1.551, 0.896, 12.433], [0.002, 3.579, 12.437], [-1.547, 6.259, 12.433], [4.65, 0.895, 12.424], [3.097, 3.58, 12.432], [1.549, 6.262, 12.434], [7.752, 0.898, 12.433], [6.201, 3.579, 12.433], [4.65, 6.262, 12.437], [-4.643, 8.054, 13.675], [-1.546, 2.684, 13.679], [-3.098, 5.363, 13.676], [-1.546, 8.05, 13.666], [1.551, 2.686, 13.679], [-0.0, 5.367, 13.681], [1.552, 8.055, 13.666], [4.647, 2.684, 13.665], [3.095, 5.37, 13.675], [0.002, 1.788, 14.918], [-1.55, 4.474, 14.919], [-3.091, 7.152, 14.912], [3.103, 1.782, 14.907], [1.55, 4.474, 14.919], [0.01, 7.163, 14.908], [6.192, 1.794, 14.907], [4.64, 4.472, 14.912], [3.104, 7.164, 14.912], [1.629, 0.841, 17.131], [0.01, 3.566, 17.159], [-1.513, 6.268, 17.129], [4.661, 0.902, 17.152], [3.084, 3.537, 17.133], [1.565, 6.355, 17.135], [7.733, 0.936, 17.123], [6.111, 3.55, 17.136], [4.648, 6.258, 17.106], [10.872, 4.904, 19.652], [8.076, 7.566, 19.716], [8.935, 10.856, 19.699], [4.814, 6.28, 19.913], [11.325, 8.433, 19.738], [2.881, 12.206, 19.633], [5.227, 9.734, 19.684], [4.822, 11.649, 22.431], [6.862, 5.904, 22.434], [7.48, 9.365, 22.422], [12.787, 4.706, 22.439], [10.141, 7.019, 22.409], [10.818, 10.509, 22.408], [4.147, 8.21, 22.449], [10.82, 5.137, 25.133], [8.163, 7.437, 25.133], [8.827, 10.888, 25.133], [4.843, 6.287, 25.133], [11.484, 8.587, 25.133], [2.851, 12.038, 25.133], [5.507, 9.737, 25.133], [4.843, 11.654, 27.892], [6.835, 5.903, 27.892], [7.499, 9.354, 27.892], [12.812, 4.753, 27.892], [10.155, 7.054, 27.892], [10.82, 10.504, 27.892], [4.179, 8.204, 27.892]]}, "work_of_adhesion_is_capped": "The calculated work to part is larger than the metal's own work of cohesion, so the work of adhesion is the latter. The work to part is the interface's, and a margin of under about 0.1 J/m² doesn't settle which would break first.", "run_times": ["search of a film's placings with PET-MAD (100 atoms): 49 s on 16 vCPUs (AMD EPYC).", "r²SCAN+rVV10 relaxation of a slab, 5 runs (28 to 100 atoms): 48 to 467 s each on 16 vCPUs (AMD EPYC, Intel Xeon)."]}